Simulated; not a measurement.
{"formula": "K2TlAlF6", "space_group": "R-3", "property": "band gap", "method": {"name": "HSE06, without phonons or spin–orbit coupling, but for the values that name the coupling", "program": "dft", "known_error": "In our tests on ten halides of Tl or Pb, HSE06 without spin–orbit coupling missed the measured gap by 0.3 eV on average, either way."}, "notes": ["HSE06's band edges were sought on its k-mesh, at points where the ground state's bands lie at or near their edges, and where its own levels pointed to a narrower gap. So a place that symmetry doesn't fix is usually taken from those bands, and is only rough.", "The change that spin–orbit coupling makes to the gap is from HSE06 made self-consistent with it.", "In our tests on five halides of Tl or Pb, HSE06's gap with the coupling was 0.4 to 1.0 eV narrower than the measured one.", "Coordinates of k are in the reciprocal axes of the conventional cell."], "values": {"band_gap_eV": 6.29, "gap_type": "indirect", "valence_top_at": "near k = (0.71, −0.48, 0.62)", "conduction_bottom_at": "zone-boundary point k = (0, 0, 1.5)", "least_direct_gap_eV": 6.36, "least_direct_gap_at": "zone-boundary point k = (0, 0, 1.5)", "band_gap_with_spin_orbit_eV": 6.03, "least_direct_gap_with_spin_orbit_eV": 6.09}, "structure": {"cell": {"a": 6.302, "c": 14.362}, "sites": [["K", "6c", 0, 0, 0.2615], ["Tl", "3a", 0, 0, 0], ["Al", "3b", 0, 0, 0.5], ["F", "18f", 0.0345, 0.2508, 0.5733]], "relaxed_in": "r²SCAN", "starting_structure": "a calculated one from the Alexandria database"}, "ground_state": {"method": "r²SCAN", "program": "dft", "energy_above_hull_meV_per_atom": 29, "band_gap_eV": 5.53, "band_gap_with_spin_orbit_eV": 5.23, "magnetic_order": "none"}, "run_times": {"this_property": ["HSE06 single point with band energies, 2 runs (10 atoms, 3×3×3 k-mesh): 7 s (bands at 4 k-points) and 14 s (bands at 3 k-points) on 16 vCPUs (Intel Xeon).", "HSE06+SOC single point with band energies (10 atoms, 3×3×3 k-mesh, bands at 3 k-points): 69 s on 16 vCPUs (Intel Xeon).", "Together these used 24 vCPU-minutes."]}}